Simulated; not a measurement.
{"formula": "YSc3O6", "space_group": "Ia-3", "property": "core-level shift in X-ray photoemission", "of": {"line": "Y 3d", "reference": "yttrium, in space group 194"}, "method": {"name": "r²SCAN without spin–orbit coupling, with a core electron taken out of one atom in a supercell of 40 atoms, and the valence electrons relaxed (ΔSCF). Our own script subtracts the reference crystal's result", "program": "VASP 6.6.1, with our DFT code and pydefect 0.10.1 for a charged supercell's images", "known_error": "In our tests on 16 lines of oxides with a gap, 11 shifts were 0.4 to 1.5 eV above the measured ones, by 1.1 on average, and the others, which were Ti's and those of the narrow-gap Bi₂O₂Se, were up to 0.8 below them."}, "notes": ["The hole leaves the supercell charged. The screening part includes a correction of +0.63 eV for its periodic images, with the electrons' permittivity of 4.2 that our DFT code gives in r²SCAN.", "Counted from the valence band's top, as the known error's measurements of such crystals are too, a shift tells as much of that top as of the atom's charge. Counted from the Fermi level, as most spectra are, the line would lie higher by up to that top's real distance from the conduction band. The top is r²SCAN's, whose error differs between kinds of state, so a small shift between two crystals with unlike tops may be the functional's.", "A positive shift is a higher binding energy than the reference's. The initial-state part is from the level's depth in the ground state, and the screening part is positive where the hole is screened less well than in the reference. Satellites, vibrations and surfaces are left out.", "The level's depth is from the crystal's own cell, and the screening part from two runs of the supercell with the same settings, with the hole and without. There the hole's atom is a species of its own, and the others may have softer PAW files.", "The reference was calculated at its measured structure.", "The remaining notes are on the crystal's structure and ground state.", "The gap in r²SCAN is typically 20 to 30% too narrow, by our tests."], "structure": {"cell": {"a": 10.032}, "sites": [["Y", "8a", 0, 0, 0], ["Sc", "24d", 0.2804, 0, 0.25], ["O", "48e", 0.1022, 0.1484, 0.6318]], "relaxed_in": "r²SCAN", "starting_structure": "an ordered model of a disordered alloy, made by putting other elements into a structure from the Materials Project or the Crystallography Open Database and relaxing it with the learned potential PET-OMat"}, "values": {"binding_energy_from_the_valence_band_top_eV": 154.39, "binding_energy_shift_eV": -1.41, "initial_state_part_eV": -3.86, "screening_part_eV": 2.45, "counted_from": "the valence band's top", "reference_counted_from": "the Fermi level"}, "ground_state": {"method": "r²SCAN", "program": "our DFT code", "energy_above_hull_meV_per_atom": 33, "magnetic_order": "none"}, "run_times": {"this_property": ["Our DFT code, r²SCAN DFPT permittivity and Born charges with their ground state (40 atoms, 3×3×3 k-mesh, further k-points of its own for the field's response): 28 s on 16 vCPUs (AMD EPYC).", "pydefect, image-charge correction: 2 s on 4 vCPUs (AMD EPYC).", "Its runs, timed or not, include those on its reference."]}}